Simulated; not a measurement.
{"formula": "Na2(O2)Cl", "space_group": "C2/m", "property": "band gap", "method": {"name": "HSE06, without phonons or spin–orbit coupling", "program": "dft", "known_error": "We have no test on such magnets, and in our tests on 44 magnetic insulators of 3d metals HSE06 missed the measured gap by 0.7 eV on average."}, "notes": ["The least direct gap is taken within one spin.", "Coordinates of k are in the reciprocal axes of the conventional cell.", "The remaining notes are on the crystal's structure and ground state.", "r²SCAN can choose the wrong magnetic order, or give one to a crystal that really has none."], "caution": "The crystal's structure or ground state is in some doubt; see the notes after the results.", "values": {"band_gap_eV": 2.18, "gap_type": "indirect", "valence_top_at": "zone-boundary point k = (1, 0, −0.5)", "conduction_bottom_at": "Γ", "least_direct_gap_eV": 2.5, "least_direct_gap_at": "zone-boundary point k = (1, 0, 0)", "sizes_of_the_largest_moments_within_atomic_spheres_μB": {"O": 0.31}}, "structure": {"cell": {"a": 7.211, "b": 3.889, "c": 6.356, "beta": 108.13}, "sites": [["Na", "4i", 0.2516, 0, 0.7406], ["Cl", "2a", 0, 0, 0], ["O", "4i", 0.4039, 0, 0.4493]], "relaxed_in": "r²SCAN", "starting_structure": "a calculated one from the Alexandria database"}, "ground_state": {"method": "r²SCAN", "program": "dft", "energy_above_hull_meV_per_atom": 7, "band_gap_eV": 0.35, "magnetic_order": "ferromagnetic", "kind_of_order_is_decided_in_this_method": false}, "notes_on_the_results": {"notes": ["Both edges belong to the minority spin.", "The remaining notes are on the crystal's structure and ground state.", "The magnetic order is undecided, since the lowest states are too close to rank with confidence."]}, "run_times": {"this_property": ["HSE06 single point with band energies (5 atoms, 100 k-points, bands at 3 k-points, spin-polarised): 13 s on 16 vCPUs (AMD EPYC)."]}}